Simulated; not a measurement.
{"formula": "K2AgPu2S6", "space_group": "C2/m", "property": "effective masses", "method": {"name": "r²SCAN+rVV10 without spin–orbit coupling or phonons, as the bare bands' conductivity masses, averaged over each edge's carriers at 300 K", "program": "The DFT code and BoltzTraP2 26.3.1", "known_error": "We have no test on magnets or on f bands, whose masses depend strongly on the functional."}, "notes": ["A carrier's mass is the harmonic mean over directions.", "The distance to the next band is the least at one k-point, among the states within 0.1 eV of the edge.", "A density-of-states mass is that of one band with both spins which would hold as many carriers.", "The moments are held in their order, which a real crystal may have lost at 300 K. Another order, even of nearly the same energy, can halve or double a heavy mass.", "Values are capped at 50 mₑ. A heavier mass is only rough, and the interpolation's noise can make it far too light.", "In reality an actinide's 5f bands are much changed by spin–orbit coupling and by correlation, which are left out, so the figures for any edge that is made of them are only a rough guide.", "Coordinates of k are in the reciprocal axes of the conventional cell.", "The remaining notes are on the crystal's structure and ground state.", "A partly filled 5f shell has several states in r²SCAN, and a calculation can end in one that is up to 0.1 eV per atom above the lowest, with another gap and another ranking of the magnetic orders.", "r²SCAN puts the filled 5f levels of plutonium too high and the empty ones too low, so the real gap may be much wider than r²SCAN's.", "With spin–orbit coupling a gap in r²SCAN+rVV10 is usually too narrow, so it needn't be nearer the real one than the gap without.", "r²SCAN+rVV10 can choose the wrong magnetic order, or give one to a crystal that really has none."], "caution": "Some of these results are doubtful; see the notes after them.", "structure": {"cell": {"a": 6.622, "b": 12.192, "c": 7.72, "beta": 105.96}, "sites": [["K", "4g", 0, 0.1563, 0], ["Ag", "2c", 0, 0, 0.5], ["Pu", "4h", 0, 0.336, 0.5], ["S", "4i", 0.2632, 0, 0.3128], ["S", "8j", 0.2362, 0.1791, 0.7017]], "relaxed_in": "r²SCAN+rVV10", "starting_structure": "a calculated one from the Alexandria database"}, "values": {"electron_mass_mₑ": 2.4, "electron_masses_by_direction_mₑ": {"along b": 1.0, "along a": 3.8, "normal to the ab plane": "over 50"}, "electron_density_of_states_mass_mₑ": 3.3, "effective_density_of_conduction_states_at_300_K_per_cm3": 1.5e+20, "conduction_bottom_at": "zone-boundary point k = (0, 0, 0.5)", "distance_to_the_next_conduction_band_of_its_spin_eV": 0.35, "distance_to_the_conduction_bottom_of_the_other_spin_eV": 1.79, "hole_mass_mₑ": 1.1, "hole_masses_by_direction_mₑ": {"along b": 0.42, "along a": 3.0, "normal to the ab plane": 20}, "hole_density_of_states_mass_mₑ": 3.8, "effective_density_of_valence_states_at_300_K_per_cm3": 1.8e+20, "valence_top_at": "near k = (0.36, 1, −0.19)", "distance_to_the_next_valence_band_of_its_spin_eV": 0.0, "distance_to_the_valence_top_of_the_other_spin_eV": 0.24}, "ground_state": {"method": "r²SCAN+rVV10", "program": "dft", "energy_above_hull_meV_per_atom": 115, "magnetic_order": "ferromagnetic", "kind_of_order_is_decided_in_this_method": false}, "notes_on_the_results": {"notes": ["Spin–orbit coupling, which is left out, takes much of r²SCAN+rVV10's gap, so the real masses may be far from these, and even several times lighter.", "Electrons, whose edge lies at the zone-boundary point k = (0, 0, 0.5): 1.04 mₑ along b, 3.78 along a and 270 normal to the ab plane, with a harmonic mean of 2.45. Their density-of-states mass, that of one band with both spins which would hold as many carriers as all their valleys do, is 3.27 mₑ. At the edge's own wavevector, the next band of its spin lies 0.44 eV higher. Among the states within 0.1 eV of the edge, that vertical distance falls to about 0.35 eV. The other spin's edge lies about 1.79 eV higher.", "HSE06 puts the conduction bottom near k = (0.58, 0, −0.62), so the electrons' masses may differ from these.", "HSE06 puts the valence top at Γ, so the holes' masses may differ from these.", "The gap of these bands, 0.14 eV, is well under HSE06's, 0.72, so their edges may be other states than the real ones, or have other shapes.", "The remaining notes are on the crystal's structure and ground state.", "The ground state's moments on plutonium are the spins alone, without the orbital moments that spin–orbit coupling brings. The real moments on plutonium, and their order, may be quite different, or they may vanish.", "The magnetic order is undecided, since the lowest states are too close to rank with confidence."]}, "run_times": {"this_property": ["r²SCAN+rVV10 single point with band energies, 7 runs (11 atoms, 160 k-points, spin-polarised): from 2.2 min to 6.2 min (both of those: bands at 320 k-points) on 16 vCPUs, summing to 27 min.", "BoltzTraP2, band interpolation and Boltzmann transport (11 atoms, 8 bands, 673 irreducible k-points): 26 s on 4 vCPUs (AMD EPYC).", "Together these used 7.3 vCPU-hours."]}}